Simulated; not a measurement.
{"formula": "Hg2GeSiP4", "space_group": "I-4", "property": "Pockels effect", "method": {"name": "r²SCAN perturbation theory for χ⁽²⁾, the Raman tensors, the Born charges and the vibrations at Γ, in a clamped cell at 0 K and at low optical frequency", "program": "The DFT code, with our own scripts for combining those by Veithen, Gonze and Ghosez's formula", "known_error": "In our tests on three crystals whose gaps in r²SCAN are under 1.5 eV, CdSe's r was 0.9 times the measured one, GaAs's 1.4 times, and CuCl's had the wrong sign."}, "notes": ["r is in Voigt's notation, with x, y and z along a, b and c. Symmetry gives the entries that aren't listed, and all change sign in the inverted crystal.", "Each largest value is over all polarisations of the light and directions of the field. The field's sense, which isn't given, is the one that makes r positive, and its parts' signs follow that.", "A field E changes the refractive index n by −n³rE/2.", "The tests that give the known error had no compound of Hg.", "The values leave out spin–orbit coupling."], "caution": "The crystal's structure or ground state is in some doubt; see the notes after the results.", "structure": {"cell": {"a": 5.691, "c": 10.748}, "sites": [["Hg", "2a", 0, 0, 0], ["Hg", "2c", 0, 0.5, 0.25], ["Ge", "2b", 0, 0, 0.5], ["Si", "2d", 0, 0.5, 0.75], ["P", "8g", 0.2124, 0.2562, 0.628]], "relaxed_in": "r²SCAN", "starting_structure": "a calculated one from the Open Quantum Materials Database"}, "values": {"largest_r_pm_per_V": 5.68, "largest_n3r_pm_per_V": 269, "largest_n3r_over_the_permittivity_along_the_field_pm_per_V": 15.5, "of_the_largest_r": {"light_polarised": "at θ = 61° from z and φ = −44° from x", "field": "at θ = 43° from z and φ = −42° from x", "electrons_part_pm_per_V": 4.97, "ions_part_pm_per_V": 0.71, "clamped_permittivity_along_the_field": 17.4, "vibrations_that_give_most": [{"frequency_cm-1": 66, "part_pm_per_V": 0.7, "kinetic_energy": "34% on Hg, 30% on Ge, 23% on P and 12% on Si"}, {"frequency_cm-1": 201, "part_pm_per_V": 0.15, "kinetic_energy": "41% on P, 26% on Ge and 25% on Si"}]}, "r_pm_per_V": {"r63": -5.4, "r41": -4.57, "r51": 0.37, "r13": 0.26}, "electrons_parts_pm_per_V": {"r63": -4.3, "r41": -4.4, "r51": 0.47, "r13": 0.45}, "ions_parts_pm_per_V": {"r63": -1.11, "r41": -0.17, "r51": -0.09, "r13": -0.19}, "refractive_indices_for_light_polarised": {"across c": 3.629, "along c": 3.588}}, "ground_state": {"method": "r²SCAN", "program": "dft", "energy_above_hull_meV_per_atom": 4, "magnetic_order": "none"}, "notes_on_the_results": {"notes": ["The electrons' response keeps r²SCAN's own gap, which is about 1.0 eV on its k-mesh, though a mesh can miss the band edges. The cell is clamped, as above its acoustic resonances, so the part that a piezoelectric strain adds is left out.", "The product n³r is largest for about the same light and field as r.", "The ratio of n³r to the clamped permittivity along the field is largest for about the same light and field as r.", "The remaining notes are on the crystal's structure and ground state.", "Without spin–orbit coupling, a narrow gap in r²SCAN of a compound of Sb, Te, Hg or Tl can be too wide as well as too narrow."]}, "run_times": {"this_property": ["r²SCAN DFPT Raman tensors and χ⁽²⁾ with their ground state (8 atoms, 4×4×4 k-mesh, 9×9×9 k-mesh for the density and further k-points of its own for the field's response): 18 min on 16 vCPUs (AMD EPYC).", "r²SCAN DFPT Γ-point phonons, permittivity and Born charges with their ground state (8 atoms, 128 k-points, 432-point k-mesh for the density and further k-points of its own for the field's response): 82 s on 16 vCPUs (AMD EPYC).", "Together these used 5.1 vCPU-hours."]}}